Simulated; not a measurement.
{"formula": "InCrTaO6", "space_group": "P4_2nm", "property": "Bader charges", "method": {"name": "r²SCAN+U (U = 1 eV on Cr), with Bader's analysis of the density", "program": "our DFT code", "known_error": "In our tests on over 100 crystals, our DFT code's and VASP's mean charges of an element differed by 0.01 e in the median, and by about 0.3 e at most, in perchlorates, where our DFT code's match a calculation with all the electrons."}, "notes": ["A Bader charge is not an oxidation state: in a salt it's usually smaller, and in an alloy it also counts how the atoms share the space.", "Our own script averages the atoms' charges, and gives any maximum of the density on a bond between two like atoms of a non-metal or metalloid to those atoms.", "The values leave out spin–orbit coupling.", "The remaining notes are on the crystal's structure and ground state.", "r²SCAN+U can choose the wrong magnetic order, or give one to a crystal that really has none."], "values": {"mean_charges_e": {"In": 2.03, "Cr": 2.13, "Ta": 3.04, "O": -1.2}, "mean_basin_volumes_Å3": {"In": 11.3, "Cr": 6.9, "Ta": 9.1, "O": 12.4}}, "structure": {"cell": {"a": 4.678, "c": 9.289}, "sites": [["In", "2a", 0, 0, 0], ["Cr", "2a", 0, 0, 0.3316], ["Ta", "2a", 0, 0, 0.6641], ["O", "4c", 0.1827, 0.1827, 0.4965], ["O", "4c", 0.2031, 0.2031, 0.1817], ["O", "4c", 0.215, 0.215, 0.8196]], "relaxed_in": "r²SCAN+U (U = 1 eV on Cr)", "starting_structure": "a calculated one from the Alexandria database"}, "ground_state": {"method": "r²SCAN+U", "program": "our DFT code", "energy_above_hull_meV_per_atom": 90, "magnetic_order": "ferromagnetic"}, "notes_on_the_results": {"notes": ["The remaining notes are on the crystal's structure and ground state.", "In our tests on oxides of tetravalent or pentavalent Cr, so narrow a gap in r²SCAN with a U was typically a quarter of HSE06's. So it may be several times too narrow, though the only one that we could set against measurement was too wide."]}, "run_times": {"this_property": ["Our DFT code, r²SCAN+U single point with Bader charges (18 atoms, 196 k-points, spin-polarised): 86 s on 4 vCPUs (AMD EPYC)."]}}